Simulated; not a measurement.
{"formula": "Rb3IrO2", "space_group": "Pnnm", "property": "band gap", "method": {"name": "HSE06, without phonons or spin–orbit coupling", "program": "dft", "known_error": "In our one test on a magnet of a 4d or 5d metal HSE06's gap was about 2 eV wider than the measured one, and in 44 magnetic insulators of 3d metals it missed by 0.7 eV on average."}, "notes": ["Whether the gap is direct is judged in the zone of the magnetic cell, which is twice as large as the crystal's primitive cell and folds its bands.", "Excitations within a partly filled d shell can absorb light far below this gap.", "Spin–orbit coupling, which is left out, may change this gap.", "The remaining notes are on the crystal's structure and ground state.", "The magnetic orders were compared without spin–orbit coupling, which is strong on Ir, and can change which is lowest.", "r²SCAN+rVV10 can choose the wrong magnetic order, or give one to a crystal that really has none."], "caution": "The crystal's structure or ground state is in some doubt; see the notes after the results.", "structure": {"cell": {"a": 5.937, "b": 10.889, "c": 4.587}, "sites": [["Rb", "2a", 0, 0, 0], ["Rb", "4g", 0.3987, 0.2353, 0], ["Ir", "2c", 0, 0.5, 0], ["O", "4g", 0.2428, 0.6117, 0]], "relaxed_in": "r²SCAN+rVV10", "starting_structure": "a calculated one from the Alexandria database"}, "values": {"band_gap_eV": 2.65, "gap_type": "indirect", "least_direct_gap_eV": 2.69, "band_gap_with_spin_orbit_eV": null}, "ground_state": {"method": "r²SCAN+rVV10", "program": "dft", "energy_above_hull_meV_per_atom": 75, "band_gap_eV": 1.7, "band_gap_with_spin_orbit_eV": 1.56, "magnetic_order": "antiferromagnetic"}, "notes_on_the_results": {"notes": ["HSE06 with spin–orbit coupling isn't set up here for magnets. The change that the coupling makes in r²SCAN+rVV10 would leave a gap of 2.51 eV, but what it does to this partly filled shell there needn't hold in HSE06.", "The remaining notes are on the crystal's structure and ground state.", "Another structure of this formula, one built by analogy with a form of Rb₃CoO₂, in space group Pnma, lies 50 meV per atom below the crystal."]}, "run_times": {"this_property": ["HSE06 single point with band energies (24 atoms, 18 k-points, bands at 8 k-points, spin-polarised): 89 s on 32 vCPUs (Intel Xeon)."]}}